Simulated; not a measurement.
{"material": "amorphous SiO₂/largely crystalline HfO₂ with an oxide layer of 50% Dy and 50% Ra", "family": "dipole layers between amorphous silica and largely crystalline hafnia", "design": {"dopant": "Dy", "codopant": "Ra", "share": 50}, "added_cations_1e14_per_cm2": {"Dy": 3.63, "Ra": 3.63}, "method": "Learned potentials made this structure. NEP89 quenched the two films, and PET-MAD relaxed them, and then, with every mass set to 25 u, melted the middle of the stack at 5000 K, held it at 3200 K for 4.5 ps, cooled it to 1400 K in 9 ps and then to 100 K, and relaxed it. r²SCAN in our DFT code at 500 eV (PAW, Γ point, dipole correction) then relaxed it for up to 12 steps, towards 0.12 eV/Å. Atoms tagged 0 stayed where the potentials put them, and those tagged 2 moved as one body. The undoped stacks' and crystalline oxides' values were calculated beforehand in our DFT code, with the same PAW files. A threshold shift is the vacuum step of a blank, which is the same stack with a layer of HfO₂, less this stack's. The learned potential is poor for open 4f shells, so it melted Y in place of Dy, and only the DFT relaxation tells the two apart. There Dy is trivalent, with its 4f electrons held in the core, so their levels are left out of the gap.", "check_against_measurements": "This method missed its check: for six elements, differences between mean shifts were 0.32 V off, where 0.25 was allowed and predicting no change gives 0.44. That supports a large change's direction, and not its size. The other quantities are unchecked. Measured with Dy alone, in other stacks: about −0.25 V from a 1 nm cap, of which an unknown share reached the interface (Van Elshocht et al., Journal of Vacuum Science and Technology B 27, 209, 2009). No measured shift was compared for Ra.", "limits": "There is no silicon channel, gate metal or fixed charge, and the layer was put at the interface by hand. The potentials have no explicit long-range electrostatics. PET-MAD's energies favour large dipoles more than r²SCAN's do, so it probably exaggerates differences between layers. The slab's free faces can set its gap. The melt's height is fixed by an assumed volume for each oxide, which the added thickness mostly repeats.", "note": "This is one small glass. Its step scatters from glass to glass by 0.6 to 1.2 V, depending on the layer, so only the mean of many is a prediction. A state's shares are as our DFT code divides it among the atoms, and another division would give other shares.", "caution": "Some of these results are doubtful; see the notes after them.", "zero_of_the_shifts": "The blank only adds HfO₂ to HfO₂, which should shift nothing, yet its vacuum step lies 0.26 ± 0.05 V from that of the stack with no layer, for an unknown cause. So the zero of these shifts is unsure by about that much, and those from the blank were mostly more negative than the measured ones.", "threshold_shift_of_all_cells_V": {"mean": -0.805, "standard_error": 0.084, "cells": 126, "mean_from_the_stack_with_no_layer": -0.534}, "r2SCAN": {"vacuum_step_hafnia_less_silica_eV": -0.936, "slab_gap_eV": 3.955, "highest_filled_state_shares": {"O": 0.94, "Si": 0.05, "Hf": 0.0, "Dy": 0.0, "Ra": 0.02}, "lowest_empty_state_shares": {"O": 0.45, "Si": 0.01, "Hf": 0.49, "Dy": 0.01, "Ra": 0.04}, "threshold_shift_V": -0.429, "largest_force_left_eV_per_angstrom": 0.114, "dopants": {"Dy": {"effective_coordination_number": 5.34, "oxygen_bond_angstrom": 2.269, "share_of_its_oxygens_on_Si": 0.7, "share_of_its_oxygens_on_Hf": 0.45}, "Ra": {"effective_coordination_number": 6.23, "oxygen_bond_angstrom": 2.838, "share_of_its_oxygens_on_Si": 0.42, "share_of_its_oxygens_on_Hf": 0.69}}, "Si_O_Si_bridges": 41, "oxygens_on_one_Si": 14, "O_O_bonds": 0}, "structure_from_the_learned_potentials": {"cell_angstrom": [10.5, 10.5, 30.0], "elements": "O O O O O Si Si O Si Si Si Si O O O O O O Si O O O Si O Si Si O Si Si O O O O O O Si O O O O Si O O O O Si Si Si O O O Si Si Si O O O O O O O Si O O O Si O O Si Si O O Hf O O O Hf Hf O O O O Hf O O Hf O O Hf O Hf O O O Hf O O O O O Hf Hf O O O O O O O Hf O O O O O O O Hf Hf Hf Hf O O O O O Hf O O Hf Hf O O Hf Hf O O Hf Hf O Hf Hf O O Dy O Ra O Dy O O O O O Ra Ra Dy O Ra Dy O O", "tags": "000111011101001011000011101100111010001100010100101011000010011110001111122112112121112111222211122221122222211211121122211122222212112112111221111111111111111111", "positions_angstrom": [[0.65, 7.372, 8.771], [7.923, 1.244, 9.0], [8.606, 9.774, 5.987], [10.187, 7.941, 14.554], [3.3, 9.151, 9.894], [7.953, 6.763, 10.088], [7.054, 9.508, 6.429], [6.724, 6.776, 11.123], [8.207, 2.793, 9.355], [3.056, 2.231, 11.55], [3.577, 5.791, 7.362], [4.044, 9.828, 15.55], [9.646, 9.429, 8.294], [1.666, 3.479, 5.435], [8.998, 7.96, 10.298], [0.365, 2.667, 7.533], [9.534, 4.046, 12.51], [3.355, 5.517, 11.35], [6.63, 6.561, 7.165], [2.725, 1.775, 7.056], [2.504, 6.864, 6.763], [7.392, 6.573, 8.609], [4.43, 1.701, 15.511], [2.697, 9.014, 15.82], [2.357, 3.48, 14.336], [6.426, 0.661, 8.737], [5.711, 0.676, 10.179], [9.932, 4.346, 10.99], [10.016, 9.482, 6.726], [9.395, 3.806, 5.662], [9.62, 3.024, 10.091], [8.714, 5.369, 10.522], [3.928, 0.557, 14.412], [0.58, 0.2, 6.543], [6.789, 1.123, 12.547], [1.262, 1.297, 7.546], [8.175, 3.65, 7.975], [7.003, 2.709, 5.736], [6.994, 3.052, 10.577], [2.652, 3.207, 10.313], [0.353, 3.848, 6.386], [1.536, 0.612, 8.975], [5.041, 6.431, 7.453], [2.604, 0.706, 11.318], [3.737, 4.37, 6.616], [3.678, 5.828, 12.909], [5.783, 1.675, 6.045], [3.136, 2.977, 6.051], [1.029, 3.24, 15.165], [4.432, 2.27, 5.318], [5.184, 5.392, 13.273], [7.929, 3.869, 6.388], [2.431, 4.819, 10.21], [2.106, 10.139, 10.139], [6.676, 9.743, 8.002], [6.801, 7.912, 6.26], [5.627, 1.62, 7.679], [6.175, 0.134, 5.603], [0.102, 5.648, 16.165], [0.434, 5.36, 7.003], [0.163, 8.031, 6.31], [10.283, 8.548, 9.499], [0.709, 9.341, 10.557], [4.667, 2.454, 11.746], [3.304, 7.354, 13.27], [0.928, 6.899, 7.216], [2.892, 5.455, 8.793], [7.207, 5.324, 6.278], [6.093, 1.819, 11.323], [8.615, 7.626, 14.268], [0.857, 5.015, 10.621], [8.268, 8.113, 18.506], [7.742, 2.443, 16.581], [1.494, 0.24, 22.669], [10.238, 8.345, 24.679], [7.834, 8.784, 13.487], [7.542, 9.978, 18.358], [3.241, 1.656, 23.153], [8.383, 6.115, 13.668], [9.354, 5.699, 18.451], [6.742, 0.286, 24.624], [0.381, 4.234, 19.949], [10.239, 6.905, 23.156], [3.274, 1.458, 20.773], [0.596, 8.354, 17.394], [8.578, 5.835, 20.371], [4.989, 8.019, 22.866], [5.367, 4.927, 19.678], [1.544, 2.563, 20.28], [6.492, 1.955, 21.049], [4.99, 9.492, 24.254], [8.501, 5.491, 22.67], [3.24, 0.287, 24.626], [8.487, 8.017, 22.868], [2.607, 7.757, 17.782], [1.498, 2.525, 18.334], [7.536, 4.263, 15.84], [6.736, 8.345, 24.682], [4.99, 2.77, 22.862], [6.742, 5.535, 24.625], [4.99, 4.242, 24.253], [1.64, 5.673, 20.598], [8.166, 3.993, 20.216], [10.243, 5.536, 24.629], [3.24, 5.537, 24.627], [3.241, 8.347, 24.68], [8.501, 0.239, 22.67], [1.492, 5.489, 22.67], [10.242, 0.285, 24.627], [9.488, 7.246, 17.14], [1.699, 6.161, 18.67], [8.491, 2.768, 22.867], [3.192, 6.951, 21.014], [9.605, 3.089, 17.192], [8.88, 0.108, 19.611], [1.49, 8.018, 22.869], [10.338, 6.74, 21.003], [0.392, 4.39, 17.829], [3.239, 6.907, 23.155], [6.738, 6.906, 23.156], [1.491, 9.492, 24.255], [3.002, 6.496, 16.339], [6.921, 6.89, 20.932], [6.004, 1.83, 15.555], [4.995, 0.243, 22.669], [10.242, 3.095, 24.677], [8.491, 9.491, 24.255], [6.739, 3.096, 24.678], [1.493, 2.768, 22.865], [1.493, 4.241, 24.254], [8.297, 2.023, 20.244], [3.243, 3.096, 24.679], [2.602, 9.664, 18.761], [5.042, 6.728, 20.22], [6.74, 1.658, 23.154], [8.013, 7.503, 15.808], [7.412, 1.808, 18.464], [8.494, 4.241, 24.254], [4.076, 0.497, 18.972], [4.519, 7.434, 18.493], [4.865, 3.196, 20.473], [10.242, 1.654, 23.153], [4.992, 5.492, 22.668], [5.474, 9.171, 15.396], [7.288, 0.129, 14.456], [4.64, 2.392, 18.75], [5.015, 8.81, 11.681], [8.752, 1.949, 14.88], [7.137, 5.016, 12.319], [8.117, 0.083, 16.558], [2.364, 2.68, 12.941], [3.997, 0.628, 16.761], [10.328, 1.758, 20.983], [3.637, 3.076, 15.299], [0.454, 9.415, 20.42], [0.509, 0.725, 16.372], [9.476, 4.144, 14.731], [5.685, 9.976, 19.089], [5.684, 6.181, 16.135], [1.682, 7.124, 14.821], [2.544, 5.056, 13.891], [2.922, 4.049, 20.725]]}, "structure_after_r2SCAN": {"cell_angstrom": [10.5, 10.5, 30.0], "elements": "O O O O O Si Si O Si Si Si Si O O O O O O Si O O O Si O Si Si O Si Si O O O O O O Si O O O O Si O O O O Si Si Si O O O Si Si Si O O O O O O O Si O O O Si O O Si Si O O Hf O O O Hf Hf O O O O Hf O O Hf O O Hf O Hf O O O Hf O O O O O Hf Hf O O O O O O O Hf O O O O O O O Hf Hf Hf Hf O O O O O Hf O O Hf Hf O O Hf Hf O O Hf Hf O Hf Hf O O Dy O Ra O Dy O O O O O Ra Ra Dy O Ra Dy O O", "tags": "000111011101001011000011101100111010001100010100101011000010011110001111122112112121112111222211122221122222211211121122211122222212112112111221111111111111111111", "positions_angstrom": [[0.65, 7.372, 8.771], [7.923, 1.244, 9.0], [8.606, 9.774, 5.987], [10.045, 8.238, 14.796], [3.346, 9.245, 9.952], [7.956, 6.749, 10.098], [7.054, 9.508, 6.429], [6.748, 6.786, 11.15], [8.202, 2.796, 9.36], [3.044, 2.294, 11.54], [3.577, 5.791, 7.362], [4.005, 10.126, 15.354], [9.646, 9.429, 8.294], [1.666, 3.479, 5.435], [9.012, 7.944, 10.287], [0.365, 2.667, 7.533], [9.56, 4.053, 12.491], [3.377, 5.513, 11.338], [6.63, 6.561, 7.165], [2.725, 1.775, 7.056], [2.504, 6.864, 6.763], [7.392, 6.573, 8.609], [4.489, 1.959, 15.369], [2.637, 9.352, 15.634], [2.412, 3.692, 14.289], [6.426, 0.661, 8.737], [5.698, 0.699, 10.164], [9.933, 4.348, 10.972], [10.016, 9.482, 6.726], [9.395, 3.806, 5.662], [9.626, 3.024, 10.07], [8.705, 5.356, 10.521], [3.855, 0.891, 14.27], [0.58, 0.2, 6.543], [6.78, 1.158, 12.5], [1.262, 1.297, 7.546], [8.175, 3.65, 7.975], [7.003, 2.709, 5.736], [6.986, 3.071, 10.538], [2.658, 3.219, 10.257], [0.353, 3.848, 6.386], [1.536, 0.612, 8.975], [5.041, 6.431, 7.453], [2.52, 0.787, 11.365], [3.737, 4.37, 6.616], [3.648, 6.005, 12.862], [5.783, 1.675, 6.045], [3.136, 2.977, 6.051], [1.136, 3.406, 15.174], [4.432, 2.27, 5.318], [5.16, 5.642, 13.293], [7.929, 3.869, 6.388], [2.437, 4.831, 10.212], [2.117, 10.182, 10.179], [6.676, 9.743, 8.002], [6.801, 7.912, 6.26], [5.627, 1.62, 7.679], [6.175, 0.134, 5.603], [0.188, 5.912, 16.019], [0.434, 5.36, 7.003], [0.163, 8.031, 6.31], [10.294, 8.554, 9.507], [0.719, 9.351, 10.56], [4.658, 2.497, 11.721], [3.199, 7.532, 13.087], [0.928, 6.899, 7.216], [2.892, 5.455, 8.793], [7.207, 5.324, 6.278], [6.077, 1.863, 11.285], [8.549, 7.753, 14.275], [0.86, 5.024, 10.61], [8.374, 8.39, 18.472], [7.814, 2.599, 16.393], [1.52, 0.658, 22.519], [10.264, 8.763, 24.529], [7.807, 8.873, 13.418], [7.566, 10.243, 18.364], [3.268, 2.074, 23.003], [8.582, 6.28, 13.572], [9.432, 6.018, 18.274], [6.769, 0.704, 24.474], [0.44, 4.586, 19.817], [10.266, 7.323, 23.006], [3.339, 1.852, 20.627], [0.641, 8.64, 17.331], [8.608, 6.295, 20.158], [5.016, 8.437, 22.716], [5.4, 5.31, 19.495], [1.579, 2.933, 20.167], [6.532, 2.395, 20.898], [5.017, 9.91, 24.104], [8.528, 5.909, 22.52], [3.267, 0.705, 24.476], [8.514, 8.435, 22.718], [2.64, 8.102, 17.644], [1.53, 2.853, 18.23], [7.528, 4.332, 15.432], [6.763, 8.763, 24.532], [5.016, 3.188, 22.712], [6.768, 5.953, 24.475], [5.017, 4.66, 24.103], [1.675, 6.041, 20.438], [8.229, 4.43, 20.056], [10.27, 5.954, 24.479], [3.267, 5.955, 24.477], [3.268, 8.765, 24.53], [8.528, 0.657, 22.52], [1.519, 5.907, 22.52], [10.269, 0.703, 24.477], [9.516, 7.559, 16.963], [1.808, 6.451, 18.509], [8.517, 3.186, 22.717], [3.203, 7.355, 20.87], [9.602, 3.436, 17.026], [8.866, 0.462, 19.58], [1.516, 8.436, 22.719], [10.371, 7.12, 20.843], [0.445, 4.677, 17.687], [3.265, 7.325, 23.005], [6.764, 7.324, 23.006], [1.517, 9.91, 24.105], [3.041, 6.875, 16.173], [6.93, 7.3, 20.784], [6.066, 1.996, 15.381], [5.022, 0.661, 22.519], [10.269, 3.513, 24.527], [8.517, 9.909, 24.105], [6.765, 3.514, 24.528], [1.52, 3.186, 22.716], [1.519, 4.659, 24.104], [8.333, 2.443, 20.08], [3.269, 3.514, 24.529], [2.637, 10.031, 18.62], [5.056, 7.106, 20.091], [6.766, 2.076, 23.004], [7.856, 7.521, 15.761], [7.45, 2.143, 18.328], [8.52, 4.659, 24.104], [4.106, 0.845, 18.838], [4.561, 7.779, 18.35], [4.888, 3.567, 20.285], [10.268, 2.072, 23.003], [5.018, 5.91, 22.518], [5.412, 9.461, 15.095], [7.353, 0.237, 14.395], [4.67, 2.757, 18.562], [5.15, 8.914, 11.772], [8.906, 2.005, 14.817], [7.152, 5.127, 12.463], [8.078, 0.261, 16.532], [2.384, 2.892, 12.893], [4.05, 0.885, 16.618], [10.352, 2.152, 20.846], [3.769, 3.383, 15.191], [0.483, 9.78, 20.307], [0.564, 0.903, 16.294], [9.593, 4.299, 14.663], [5.695, 10.305, 19.058], [5.579, 6.069, 16.264], [1.65, 7.388, 14.702], [2.503, 5.272, 13.857], [2.969, 4.434, 20.593]]}, "notes_on_the_results": {"known_limit": "Where our DFT code holds a lanthanide's 4f shell in the core, it uses pslibrary's PAW files with an added f projector. That projector was set by agreement with VASP, so a repeat in VASP isn't wholly independent. "}, "run_times": ["melt and quench of 2 cells with the learned potential PET-MAD, 64 runs (162 atoms): 3,016 to 5,166 s each on 4 vCPUs (AMD EPYC, Intel Xeon).", "r²SCAN relaxation in our DFT code, 126 runs (162 atoms): 286 to 3,027 s each on 16 vCPUs (AMD EPYC, Intel Xeon).", "HSE06 single point in our DFT code, 4 runs (162 atoms): 567 to 840 s each on 16 vCPUs (AMD EPYC)."]}